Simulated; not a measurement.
{"step": "cyclo[CH(SiH2)CHCHCHCH]* → cyclo[CH(SiH)CHCHCHCH]* + H*", "face": "tetragonal MoSi₂(112)", "about": "Part of a network of reactions for the thermal atomic layer deposition of MoSi2 on itself. The slab was cut from the crystal at rev-vdW-DF2's lattice (a = 3.215, c = 7.867 Å), and is 8.3 Å thick, with its lowest 57% of atoms held and Si outermost. In rev-vdW-DF2 it had the lowest surface energy of 19 endings of 9 low-index faces that aren't polar, each in its smallest cell, at chemical potentials midway between those of the film's equilibria with its two neighbouring solids. In rev-vdW-DF2's tests of this slab with Cl, CO and an adatom, a finer k-mesh than the energies' moved an energy of adsorption by up to 0.02 eV (1.8%), a wider cell (where the site was the same) by 0.03 eV (2.3%), and more held layers by 0.09 eV (7.4%), where the percentages are of those energies' mean size. Its outer atoms shift off their symmetric places, in patterns that lie within 0.02 eV a cell of one another. The film is taken to be this form of the crystal, though it may grow in another, or be amorphous.", "method": "Plane-wave PAW DFT in our DFT code. rev-vdW-DF2 made the structures and vibrations, from starts that learned potentials proposed, and r²SCAN+rVV10, optB88-vdW and RPBE are single points on those structures. optB88-vdW is close kin to rev-vdW-DF2, so their agreement shows little, and RPBE has no dispersion, so it binds large fragments too weakly. A star marks what is adsorbed. Each fragment is alone in its cell on a clean face, where a film that grows is crowded and rough. Energies are electronic, with no zero-point energy unless they say so. The slab is Mo24Si60, with its lowest 48 atoms held, in a cell of 1.24 nm² by 25 Å, with a dipole correction. Its k-mesh is 2×2 shifted for structures and 3×3 for energies, which are extrapolated from a Gaussian smearing of 0.2 eV. Each energy had a search for lower electronic states. rev-vdW-DF2's also tested for a magnet, and the other methods have spin only where it found one. Wavenumbers are with the slab held still, so by the reduced mass the stretch of a bond to one of its atoms is too low, by up to about half where that atom is much the lighter. Reactants and products are each at their lowest found, and apart, from runs that aren't among those timed here. Atoms count as bonded within 1.22 times the sum of their covalent radii plus 0.1 Å, and hollows of different stacking aren't told apart.", "search": "The learned potential PET-MAD began 18 scans and 40 guesses with the bonds half made, and refined the lowest, which it also tried at 24 other places. Another learned potential climbed from 32 copies of the lowest tops. DFT tried 3 of the lowest paths, and a lower one may exist. Moves between sites and conformers are taken to be faster than the step. One calculator jumped between all these structures, which is the likely cause of any warning on its trajectory's energy.", "known_errors": ["Against 15 barriers of small molecules on Ru, Rh, Ir and NiAl, derived from measurements (three are those of functionals that match molecular beams, one of them RPBE), the mean absolute error was 0.41 eV (46% of the mean size) in rev-vdW-DF2, 0.50 (55%) in r²SCAN+rVV10, 0.35 (39%) in optB88-vdW and 0.16 (18%) in RPBE. On average rev-vdW-DF2 put the 7 from the gas 0.56 eV (77%) too low, the 5 splittings on the surface 0.29 eV (31%) too low and the 3 recombinations 0.28 eV (22%) too high. In rev-vdW-DF2, 29 differences between them of over 0.2 eV (0.87 on average) were 58% off, and 86% had the right sign. So rev-vdW-DF2 missed our pass mark (0.2 eV and 25%, with differences under 50% off and 85% right in sign). RPBE met it. Trends between faces are barely tested. No measured case had a halogen, a precursor or a large ligand, or was on Mo or a silicide.", "A random 162 steps were searched again on PET-MAD alone, about three times as hard and from another seed. In rev-vdW-DF2 its top was over 0.1 eV lower (about 14% of a typical barrier) in 24, and that much higher in 11. Only 10 of the lower ones were converged saddles that lead to the products, and those were at most 0.5 eV lower.", "As a test of the program alone, VASP made r²SCAN+rVV10 single points on the same structures for 1099 steps of smaller fragments without spin. Its barriers differed from our DFT code's by a mean 0.004 eV (0.6% of their mean size), and by at most 0.03."], "outcome": "The top is a saddle that was converged on DFT's forces, with a negative curvature along its mode. DFT relaxations from its two sides gave the structures before and after it. Those could stop at 0.05 eV/Å, so either may be a shelf and no true minimum.", "top_above_the_reactants_eV": {"rev-vdW-DF2": 0.53, "r²SCAN+rVV10": 0.58, "optB88-vdW": 0.55, "RPBE": 0.38, "range": "0.20 eV, 39% of their mean size (0.05 eV without RPBE)"}, "reaction_energy_eV": {"rev-vdW-DF2": -0.13, "r²SCAN+rVV10": -0.14, "optB88-vdW": -0.13, "RPBE": -0.2, "range": "0.07 eV, 47% of their mean size (0.01 eV without RPBE)", "signs": "agree"}, "rates": {"about": "By transition-state theory, at kT/h over the highest in free energy of the top and the two sides, with no tunnelling, diffusion or count of equivalent paths. Where two fragments meet, a constant is per site, and is to be multiplied by both coverages. The adsorbate's atoms vibrate harmonically on a rigid slab, with imaginary modes and those under 50 cm⁻¹ raised to that, which understates the entropy of what is loosely bound.", "°C": [200, 300, 400], "forward": {"rev-vdW-DF2_zero_point_change_to_the_top_eV": -0.03, "rev-vdW-DF2_prefactor_over_the_top_at_300_°C_per_s": "1.9e+13", "log10_rate_constant_per_s": {"rev-vdW-DF2": [7.9, 8.9, 9.6], "r²SCAN+rVV10": [7.3, 8.4, 9.2], "optB88-vdW": [7.7, 8.7, 9.5], "RPBE": [9.5, 10.2, 10.7], "range": [2.2, 1.8, 1.5], "range_without_RPBE": [0.6, 0.5, 0.4]}}, "backward": {"rev-vdW-DF2_zero_point_change_to_the_top_eV": -0.01, "rev-vdW-DF2_prefactor_over_the_top_at_300_°C_per_s": "2.5e+13", "log10_rate_constant_per_s": {"rev-vdW-DF2": [6.3, 7.6, 8.5], "r²SCAN+rVV10": [5.7, 7.1, 8.1], "optB88-vdW": [6.2, 7.5, 8.4], "RPBE": [7.3, 8.4, 9.2], "range": [1.6, 1.3, 1.1], "range_without_RPBE": [0.6, 0.5, 0.4]}}}, "in_rev-vdW-DF2": {"apart": {"cyclo[CH(SiH2)CHCHCHCH]*": "Si to 1 Mo and 2 Si; C to 1 Si (×4)", "H*": "H to 1 Si", "cyclo[CH(SiH)CHCHCHCH]*": "Si to 1 Mo and 3 Si; C to 1 Si (×4)"}, "along_the_path": {"before": {"eV_against_the_top_on_the_structures_mesh": -0.03, "parting_Si1–H2_Å": 1.78, "bonded": "Si to 1 Mo and 2 Si; H to 1 Si; C to 1 Si (×2)"}, "top": {"eV_against_the_top_on_the_structures_mesh": 0.0, "parting_Si1–H2_Å": 2.22, "bonded": "Si to 1 Mo and 2 Si; H to 1 Si; C to 1 Si (×2)"}, "after": {"eV_against_the_top_on_the_structures_mesh": -0.03, "parting_Si1–H2_Å": 2.66, "bonded": "Si to 1 Mo and 2 Si; H to 1 Si; C to 1 Si (×2)"}}, "at_the_top": {"bonds_to_the_slab_Å": {"Si1–Mo(s)": [2.42], "Si1–Si(s)": [2.57, 2.7], "H2–Si(s)": [1.56], "C6–Si(s)": [2.0], "C12–Si(s)": [1.99]}, "own_bonds_Å": {"Si1–H3": 1.5, "Si1–C4": 1.9, "C4–C6": 1.55, "C6–C8": 1.5, "C8–C10": 1.35, "C4–C12": 1.55, "C10–C12": 1.5}, "bader_charge_e": -1.48, "bader_charges_e": {"Si1": 1.47, "C4": -0.65, "C6": -0.53, "C8": -0.05, "C10": -0.08, "C12": -0.52}, "work_function_eV": {"clean": 4.58, "with_it": 4.14}, "d_band_centre_of_the_bonded_atoms_when_clean_eV": -0.28, "largest_move_of_a_slab_atom_Å": 0.65, "wavenumbers_cm-1": "100 110 115 231 258 327 360 376 438 455 576 589 627 646 715 732 764 805 882 887 897 947 973 975 998 1071 1109 1143 1201 1224 1285 1521 1773 2100 2898 2988 2998 3093 3114", "structure_Å": "Si1 0.00 0.00 1.21; H2 -0.83 -2.01 1.63; H3 -1.22 0.44 1.96; C4 1.51 -0.22 2.34; H5 1.21 -0.23 3.41; C6 2.54 0.90 2.09; H7 2.29 1.90 2.48; C8 3.82 0.30 2.58; H9 4.71 0.87 2.82; C10 3.72 -1.05 2.55; H11 4.50 -1.76 2.83; C12 2.38 -1.45 2.01; H13 1.98 -2.42 2.34; Mo(s) 0.53 -0.32 -1.13; Si(s) -0.24 2.10 -0.47; Si(s) -0.86 -2.15 0.08; Si(s) 2.65 1.04 0.09; Si(s) 2.63 -1.42 0.03"}}, "doubts": ["Some of these results are doubtful; see the notes after them."], "notes_on_the_results": {"doubts": ["cyclo[CH(SiH2)CHCHCHCH]* moves an atom of the slab by 0.96 Å, so it doesn't simply lie on the face as that was cut.", "cyclo[CH(SiH)CHCHCHCH]* moves an atom of the slab by 0.77 Å, so it doesn't simply lie on the face as that was cut.", "On a rigid slab the saddle has no imaginary mode, so its lowest one is left out of the rates."]}, "run_times": ["a search for a fragment's poses with the learned potential PET-MAD (97 atoms): 1,233 s on 16 vCPUs (Intel Xeon).", "a search for a step's saddles with the learned potential PET-MAD (97 atoms): 1,432 s on 16 vCPUs (AMD EPYC).", "rev-vdW-DF2 search for a saddle and its ends in our DFT code, with the learned potential PET-MAD choosing the steps, 2 runs (97 atoms): 483 to 581 s each on 16 vCPUs (AMD EPYC, Intel Xeon).", "rev-vdW-DF2 relaxation of a slab in our DFT code (84 atoms): 23 s on 16 vCPUs (AMD EPYC).", "rev-vdW-DF2 single point on a slab in our DFT code, with a search for lower electronic states, 3 runs (84 to 97 atoms): 16 to 243 s each on 16 vCPUs (AMD EPYC).", "r²SCAN+rVV10 single point on a slab in our DFT code, with a search for lower electronic states, 2 runs (84 to 97 atoms): 92 to 110 s each on 16 vCPUs (AMD EPYC).", "optB88-vdW single point on a slab in our DFT code, with a search for lower electronic states, 2 runs (84 to 97 atoms): 29 to 65 s each on 16 vCPUs (AMD EPYC, Intel Xeon).", "RPBE single point on a slab in our DFT code, with a search for lower electronic states, 2 runs (84 to 97 atoms): 28 to 41 s each on 16 vCPUs (AMD EPYC).", "searches for saddles and their ends with a learned potential, and not DFT (97 atoms): 20 s on one shared H100.", "rev-vdW-DF2 force constants of an adsorbate by finite differences in our DFT code, 3 runs (97 atoms): 426 to 800 s each on 16 vCPUs (Intel Xeon)."]}